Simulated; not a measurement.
{"formula": "ScTi2W", "space_group": "P4/mmm", "property": "plasma frequency and Fermi velocity", "method": {"name": "r²SCAN", "program": "The DFT code and BoltzTraP2 26.3.1", "known_error": "In our tests on 28 metals, its plasma frequencies missed the measured ones by 13% in the median and were mostly too high, most of all in the magnets Fe and FeSn, at 1.7 and 2.6 times the measured."}, "notes": ["BoltzTraP2 interpolated the bands from 252 irreducible k-points. The sums over the Fermi surface are at 300 K, without spin–orbit coupling. The plasma frequency is Drude's, unscreened. All electrons are taken to have one mean free path λ, which isn't calculated. Correlations that make electrons heavier are left out.", "These are the figures of the magnetic order that is given, and can change much with that order.", "The remaining notes are on the crystal's structure and ground state.", "r²SCAN can give a metal moments that are too large, or that the real one lacks, and can choose the wrong order."], "caution": "The crystal's structure or ground state is in some doubt; see the notes after the results.", "structure": {"cell": {"a": 3.272, "c": 6.932}, "sites": [["Sc", "1a", 0, 0, 0], ["Ti", "2h", 0.5, 0.5, 0.2957], ["W", "1b", 0, 0, 0.5]], "relaxed_in": "r²SCAN", "starting_structure": "a calculated one from the Alexandria database"}, "values": {"plasma_frequency_eV": 3.75, "rms_fermi_velocity_1e5_m_per_s": 3.41, "resistivity_times_mean_free_path_1e-16_ohm_m2": 12.2, "lowest_plasma_frequency_eV": 3.25, "highest_plasma_frequency_eV": 3.98, "resistivity_times_mean_free_path_along_best_axis_1e-16_ohm_m2": 10.7, "resistivity_times_mean_free_path_along_worst_axis_1e-16_ohm_m2": 17.0, "spin_polarisation_of_current_percent": 38}, "ground_state": {"method": "r²SCAN", "program": "dft", "energy_above_hull_meV_per_atom": 114, "magnetic_order": "ferromagnetic", "kind_of_order_is_decided_in_this_method": false}, "notes_on_the_results": {"notes": ["The plasma frequency is 3.98 eV in the ab plane and 3.25 along c, with a root mean square of 3.75.", "The resistivity times λ is 10.7 × 10⁻¹⁶ Ω m² in the ab plane and 17.0 along c, with a harmonic mean of 12.2.", "The mean plasma frequency is 3.12 eV for the majority spin and 2.09 eV for the minority spin, which add in squares. In these sums the two spins have 0.60 and 0.26 states per eV and atom, with root-mean-square velocities of 3.38 and 3.48 × 10⁵ m/s. With one relaxation time, the current's spin polarisation is 38%, in favour of the majority spin.", "The remaining notes are on the crystal's structure and ground state.", "The magnetic order is undecided, since the lowest states are too close to rank with confidence."]}, "run_times": {"this_property": ["r²SCAN single point with band energies, 3 runs (4 atoms, 2,904 k-points, spin-polarised): from 14 s (bands at 105 k-points) to 27 s (bands at 320 k-points) on 16 vCPUs (Intel Xeon), summing to 58 s.", "BoltzTraP2, band interpolation and Boltzmann transport, 2 runs (4 atoms, 12 bands): 6 s (105 irreducible k-points) and 7 s (252 irreducible k-points) on 4 vCPUs (AMD EPYC).", "Together these used 16 vCPU-minutes."]}}